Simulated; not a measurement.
{"film": "amorphous InGaZnO₄ (cooled at 270 K/ps)", "defect": "an oxygen vacancy", "method": "Plane-wave PAW DFT in VASP 6.6.1, with the potentials In_d, Ga_d_GW, Zn, O and H, at 450 eV, in a periodic amorphous cell of about 72 metal atoms, made self-consistent at the one k-point (¼, ¼, ¼). Each run begins with a rough one in PBEsol, which in a charged cell gives a BRMIX warning, as it starts from neutral atoms. Every run is a single point at a structure that r²SCAN relaxed in our DFT code, in a cell that a learned potential had quenched. A defect's structure is a minimum from a search about one site. It needn't be the lowest there, nor its charge the stable one. The cell has one defect for about 100 O, and a uniform background cancels any charge. Its O are matched to the perfect film's by the least movement, which also names any vacant site, and a distance from the defect is from the nearest of that site and its H. r²SCAN and LAK are meta-GGAs, and HSE06 is a screened hybrid. A quadrupole coupling, as NMR sees it, is C_Q = eQV_zz/h, where V_zz is the largest principal value in size of the electric field gradient at the nucleus, with the atoms at rest and no spin. η is that tensor's asymmetry, from 0 to 1, and near 1 the sign of C_Q means little. Q is 2.85783 for ²H, −25.58 for ¹⁷O, 772 for ¹¹⁵In, 107 for ⁷¹Ga and 122 for ⁶⁷Zn, in mb (Pyykkö, Mol. Phys. 116, 1328, 2018), the last good to 8%. The cores are frozen, so their polarisation is left out. The atoms described are any H, any hydroxyl's O, the nearest metal to any H on metal and, where electrons are trapped, the nearby metal or pair of metals whose spheres gain most s electrons in r²SCAN. Beside an H, those must also match the metals that hold the electrons in our DFT code. If that leaves no O or no metal, the most changed one is added, which is that within 4 Å whose 1s level the defect moves most, up or down. In, Ga and Zn count as bonded to O within 2.65, 2.35 and 2.5 Å, and to H within 2.45, 2.2 and 2.25, and H to O within 1.3.", "film's_making": "The film is modelled by 8 cubic, periodic and stoichiometric cells of 168 atoms, with no surface and no hydrogen of their own. A learned potential cooled each from a melt, at 270 K/ps from 1,900 to 700 K, at no pressure. r²SCAN relaxed the cells to zero pressure, though a cube keeps a shear stress of about 1 GPa, and aged them: it put a vacancy (neutral, and +2) or a proton at each O, or a hydride beside each metal atom, relaxed, undid that and relaxed again, and kept any form that was over 0.04 eV lower with no O–O or metal–metal bond. A wider search can still find lower ones. A sputtered or ALD film isn't made so, and its structure may differ.", "known_errors": "Against PySCF's r²SCAN with all electrons in 11 small molecules, the gradients at In, Ga and Zn were on average 10 to 12% too small with the usual potentials, and 2 to 4% with semicore ones, which free the next s and p shells. With either they were about 4% too small at O, and 3% too large at H. In four cells of amorphous InGaZnO₄, semicore potentials raised In's by 10%, Ga's by 9% and Zn's by 4%. No value here is corrected for that. In five defects' cells with the usual potentials, a cutoff of 600 eV or four k-points moved an element's in r²SCAN by under 1% on average. No larger cell was tried, and no second code has repeated a film.", "lab_check": "Against seven measured couplings of Zn, Ga and O in crystalline oxides and hydroxides, r²SCAN's median miss was 20%, which misses our bar of 15%, LAK's 20% and HSE06's 18%. r²SCAN's were 20 to 26% too small at three Ga, 43% at the one Zn, and up to 17% too large at three O. With semicore potentials, which we tried afterwards, its median miss was 18%. We found none at In or H, or in a film.", "series": "Quadrupole couplings: oxygen vacancies in amorphous InGaZnO₄ (cooled at 270 K/ps)", "cell": {"name": "cell 2, site 153", "atoms_with_no_defect": "In24 Ga24 Zn24 O96", "side_Å": 13.05, "film's_density_g/cm³": 5.75}, "charge": "0", "metals_about_the_vacant_site_in_the_perfect_film": "InGaZn2", "atoms_within_4_Å_of_the_defect_or_described_below,_by_their_numbers_in_this_cell,_xyz_in_Å": "the vacant site: 0.00 0.00 0.00; Ga 37: 1.25 0.37 -0.64; Zn 65: -0.23 -1.68 -0.65; In 5: -0.93 1.74 1.09; O 123: 0.88 2.08 0.09; O 129: -1.84 -0.36 1.79; Zn 54: -0.12 -0.91 2.48; O 139: -2.10 -1.42 -1.42; O 116: 1.22 0.74 -2.55; O 103: 1.73 -0.94 2.31; O 162: 0.08 1.20 2.99; O 72: 3.13 0.57 -0.65; Ga 27: -3.09 0.15 -1.44; O 140: -2.07 1.31 -2.39; O 161: 0.49 -2.40 -2.39; O 73: -1.03 -3.32 0.34; O 152: -2.00 3.12 -0.25; In 23: -2.59 -2.40 1.55; Zn 55: 1.49 -1.09 -3.41", "about_this_form": ["This form is a minimum in r²SCAN, but not in HSE06. Relaxing it in HSE06 in our DFT code led to another structure, with a move of 0.6 Å and a formation energy about 0.1 eV lower. All values here, HSE06's included, are at r²SCAN's structure.", "The film doesn't go back once this defect is undone, so its changes include a lasting rearrangement."], "nuclei": [{"nucleus": "¹⁷O of atom 129", "is": "the most changed O within 4 Å", "neighbours_(and_how_many_O_each_metal_has)": "Zn at 1.93 Å (4 O), Zn at 2.05 Å (4 O), In at 2.18 Å (6 O), In at 2.39 Å (6 O)", "from_the_defect_Å": 2.59, "in_the_perfect_film": "Zn at 1.85 Å (4 O), Zn at 1.92 Å (4 O), In at 2.08 Å (6 O)", "moved_from_there_Å": 0.38, "in_the_perfect_film_in_r²SCAN": {"C_Q_MHz": 3.12, "η": 0.3}, "C_Q_MHz": {"r²SCAN": -1.33, "LAK": -1.22, "HSE06": -1.53}, "η": {"r²SCAN": 0.91, "LAK": 0.98, "HSE06": 0.81}}, {"nucleus": "⁷¹Ga of atom 37", "is": "a metal with a share of the trapped electrons", "neighbours": "O at 1.89, 1.89 and 1.95 Å; nearest metal Zn at 2.53 Å", "from_the_defect_Å": 1.45, "in_the_perfect_film": "O at 1.80, 1.82, 1.85 and 1.88 Å; nearest metal In at 2.97 Å", "moved_from_there_Å": 0.56, "s_electrons_gained_in_r²SCAN": 0.11, "in_the_perfect_film_in_r²SCAN": {"C_Q_MHz": 13.9, "η": 0.56}, "C_Q_MHz": {"r²SCAN": -23.2, "LAK": -24.6, "HSE06": -24.6}, "η": {"r²SCAN": 0.3, "LAK": 0.28, "HSE06": 0.3}}, {"nucleus": "⁶⁷Zn of atom 65", "is": "a metal with a share of the trapped electrons", "neighbours": "O at 2.02, 2.05 and 2.08 Å; nearest metal Ga at 2.53 Å", "from_the_defect_Å": 1.82, "in_the_perfect_film": "O at 1.97, 1.98, 1.99 and 2.02 Å; nearest metal Zn at 2.80 Å", "moved_from_there_Å": 0.41, "s_electrons_gained_in_r²SCAN": 0.06, "in_the_perfect_film_in_r²SCAN": {"C_Q_MHz": 13.0, "η": 0.72}, "C_Q_MHz": {"r²SCAN": -11.8, "LAK": -12.8, "HSE06": -13.0}, "η": {"r²SCAN": 0.96, "LAK": 0.92, "HSE06": 0.93}}], "other_atoms_within_4_Å": {"columns": "the atom (and its neighbours), its distance from the defect in Å, C_Q in MHz in the perfect film in r²SCAN, the same here in r²SCAN, LAK and HSE06, and η here in r²SCAN", "rows": ["In 5 (6 O) 2.25 276 357 352 375 0.84", "O 123 (InGa2) 2.26 4.59 5.31 4.88 5.57 0.90", "Zn 54 (4 O) 2.64 -38.1 42.0 42.7 42.5 0.85", "O 139 (InGaZn2) 2.91 2.87 2.34 2.19 2.44 0.94", "O 116 (InGaZn2, was InGaZn) 2.92 4.47 -1.86 -1.66 -2.05 0.84", "O 103 (InGaZn) 3.04 4.76 4.49 4.17 4.72 0.83", "O 162 (In3Zn) 3.22 3.81 3.19 2.85 3.42 0.41", "O 72 (InGaZn2) 3.25 -3.65 3.24 3.07 3.34 0.80", "Ga 27 (4 O) 3.41 19.0 20.7 20.7 21.7 0.34", "O 140 (InGa2) 3.42 5.16 5.08 4.68 5.34 0.78", "O 161 (Zn4) 3.42 -2.81 -1.93 -1.81 -2.03 0.60", "O 73 (InGaZn2, was In2Zn2) 3.49 4.35 1.77 1.73 -1.90 0.95", "O 152 (InGaZn) 3.72 4.54 4.83 4.49 5.02 0.47", "In 23 (6 O) 3.86 115 140 138 149 0.48", "Zn 55 (5 O) 3.88 25.1 17.7 18.2 18.1 0.72"]}, "run_times": ["r²SCAN ground state, with core levels and field gradients, in VASP, 2 runs (167 to 168 atoms): 648 to 799 s each on 16 vCPUs (AMD EPYC).", "LAK ground state, with core levels and field gradients, in VASP (167 atoms): 668 s on 16 vCPUs (Intel Xeon).", "HSE06 ground state, with core levels and field gradients, in VASP (167 atoms): 2,865 s on 16 vCPUs (AMD EPYC)."]}